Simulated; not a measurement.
{"formula": "Zr4FeZn3", "space_group": "P4/mmm", "property": "magnetocrystalline anisotropy and orbital moments", "method": {"name": "r²SCAN with spin–orbit coupling, in the projected form, by second variation, summed by tetrahedra", "program": "dft", "known_error": "On 20 ferromagnetic metals in our tests, given their measured structures and orders, it had the measured easy direction for 16 and the anisotropy constant within a factor of two for 10, but another order can reverse its sign. r²SCAN has no unique form for spins that can tilt. On 60 random magnets with small cells, in the DFT code but with smearing, older PAW data and coarser k-meshes, the spin–orbit part in its multicollinear form, which we trust less, differed from the projected form's by a median of 21%, and had the other sign for 6. In the projected form, second variation came within 10% of self-consistent runs for 56 of the 58 of those that had both."}, "notes": ["The anisotropy is for 0 K, and includes the dipolar energy. We haven't tested the orbital moments against measurements.", "An element's sites are numbered as they come in the structure.", "The remaining notes are on the crystal's structure and ground state.", "r²SCAN puts the magnetic metals Cr, Fe and Co too low in energy beside many of their compounds, so one that has been made can seem unstable, most of all where that element is among its competing phases.", "r²SCAN can give a metal moments that are too large, or that the real one lacks, and can choose the wrong order."], "caution": "The crystal's structure or ground state is in some doubt; see the notes after the results.", "structure": {"cell": {"a": 3.296, "c": 13.209}, "sites": [["Zr", "2g", 0, 0, 0.1162], ["Zr", "2g", 0, 0, 0.3727], ["Fe", "1c", 0.5, 0.5, 0], ["Zn", "1d", 0.5, 0.5, 0.5], ["Zn", "2h", 0.5, 0.5, 0.2456]], "relaxed_in": "r²SCAN", "starting_structure": "a calculated one from the Alexandria database"}, "values": {"anisotropy_constant_MJ_per_m3": 0.12, "anisotropy_energy_meV_per_magnetic_atom": 0.11, "easy_axis": "c", "direction_is_clear_of_the_k_point_error": true, "orbital_moments_μB": {"spins along c": {"Zr1": -0.016, "Fe": 0.04}, "spins along a": {"Zr1": -0.014, "Fe": 0.033}}}, "ground_state": {"method": "r²SCAN", "program": "dft", "energy_above_hull_meV_per_atom": 25, "magnetic_order": "antiferromagnetic", "kind_of_order_is_decided_in_this_method": false}, "notes_on_the_results": {"notes": ["In the calculated order, spins are parallel out to 13.18 Å, and opposed in all of the Fe–Fe pairs at 13.21 Å and in none at 13.59 Å. The real crystal's pattern can be another.", "Spin–orbit coupling is added to the collinear state by second variation. In r²SCAN the spin moments within atomic spheres are Zr1 ±0.34, Fe ±1.83 μB. The magnetic atoms are taken to be those of Fe.", "The easy axis is c. Spins at right angles to it, along a, cost 0.105 meV per magnetic atom more, so K = 0.117 MJ/m³, to within about 0.016 from the k-points and how they are summed.", "In meV per magnetic atom, the energy along a less that along c is made of +0.120 from spin–orbit coupling in second variation with smearing, −0.003 from removing the smearing and −0.011 from the dipolar fields between the atoms (without a sample's shape). Half the change in each element's spin–orbit energy is Zr +0.034, Fe +0.077, Zn +0.011. That splits what two elements cause together equally between them, and would add up to the first part if second order were exact.", "Orbital moments are means over a site's atoms, projected on orthogonalised (Löwdin) atomic orbitals, in second variation, and positive where parallel to the atom's spin.", "The dipolar part is summed over the spin density of the run without spin–orbit coupling. It leaves out each atom's field on itself, taking an atom to be all the points that lie nearest to it. With touching spheres as the atoms, it would be −0.010 meV per magnetic atom, in place of −0.011.", "In its projected form, r²SCAN sees the spin density only along the direction that is being tested, so a tilt of the spins away from that direction has no exchange field.", "The finest k-mesh has 1,296 points. The directions' energies are summed on it by tetrahedra, which have no smearing but converge more slowly with the k-mesh. The density, the spin and orbital moments and the elements' shares have a Gaussian smearing of 0.1 eV. The PAW data and the cutoff, of 561 eV, are the defaults of the DFT code.", "The remaining notes are on the crystal's structure and ground state.", "The magnetic order is undecided, since the lowest states are too close to rank with confidence."]}, "run_times": {"this_property": ["r²SCAN single point (16 atoms, 162 k-points, spin-polarised): 56 s on 8 vCPUs (Intel Xeon).", "NumPy and SciPy, dipolar sum over the spin density: 12 s on 8 vCPUs (Intel Xeon).", "r²SCAN single point with force-theorem magnetic anisotropy, continued from the converged state, 2 runs (16 atoms, 162 k-points, spin-polarised): 2.6 min and 5.7 min (1,296-point k-mesh for the non-self-consistent bands) on 8 vCPUs (Intel Xeon).", "Together these used 75 vCPU-minutes."]}}